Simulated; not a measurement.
{"formula": "Cu4P3Se4", "space_group": "P-1", "property": "infrared spectrum", "method": {"name": "r²SCAN, from the harmonic vibrations at Γ and the Born charges", "program": "dft", "known_error": "In our tests of r²SCAN on 200 measured infrared and Raman lines of 41 crystals, half of the frequencies were within 1.6% and nine in ten within 7%, soft ones worst, but no intensity was compared with a measurement."}, "notes": ["By symmetry, the optical modes are 33Ag, seen in Raman spectra alone; and 30Au, seen in infrared spectra alone.", "Only a few kinds of bond are examined in naming a mode's motion, so it may also stretch others.", "The lines are at their harmonic, transverse frequencies. Stability away from Γ wasn't calculated. Intensities are areas, averaged over directions and for a mole of the formula as it's written. A relative one has the largest as 100, and is null where symmetry forbids the line. Only the main shares of the kinetic energy are given.", "The remaining notes are on the crystal's structure and ground state.", "r²SCAN puts Cu's and Ag's filled d levels too high, so such a compound's gap is typically 0.6 to 1.1 eV too narrow, and can close."], "values": {"infrared_active_lines": 30, "strongest_line_cm-1": 360, "its_intensity_km_per_mol": 192, "total_intensity_km_per_mol": 762, "highest_polar_longitudinal_frequency_cm-1": 457, "lines": [{"frequency_cm-1": 31, "symmetry": "Ag", "relative_intensity": null, "raman_active": true, "kinetic_energy": "Cu 86%"}, {"frequency_cm-1": 44, "symmetry": "Au", "relative_intensity": 1, "raman_active": false, "kinetic_energy": "Cu 90%"}, {"frequency_cm-1": 50, "symmetry": "Ag", "relative_intensity": null, "raman_active": true, "kinetic_energy": "Cu 93%"}, {"frequency_cm-1": 52, "symmetry": "Au", "relative_intensity": 8, "raman_active": false, "kinetic_energy": "Cu 74%, Se 18%"}, {"frequency_cm-1": 53, "symmetry": "Ag", "relative_intensity": null, "raman_active": true, "kinetic_energy": "Cu 73%, Se 26%"}, {"frequency_cm-1": 56, "symmetry": "Ag", "relative_intensity": null, "raman_active": true, "kinetic_energy": "Cu 67%, Se 32%"}, {"frequency_cm-1": 59, "symmetry": "Au", "relative_intensity": 20, "raman_active": false, "kinetic_energy": "Cu 81%, Se 17%"}, {"frequency_cm-1": 62, "symmetry": "Au", "relative_intensity": 4, "raman_active": false, "kinetic_energy": "Cu 67%, Se 32%"}, {"frequency_cm-1": 63, "symmetry": "Ag", "relative_intensity": null, "raman_active": true, "kinetic_energy": "Cu 66%, Se 32%"}, {"frequency_cm-1": 76, "symmetry": "Ag", "relative_intensity": null, "raman_active": true, "kinetic_energy": "Cu 63%, Se 35%"}, {"frequency_cm-1": 76, "symmetry": "Au", "relative_intensity": 0, "raman_active": false, "kinetic_energy": "Cu 43%, Se 38%, P 18%"}, {"frequency_cm-1": 79, "symmetry": "Au", "relative_intensity": 8, "raman_active": false, "kinetic_energy": "Cu 65%, Se 31%"}, {"frequency_cm-1": 80, "symmetry": "Ag", "relative_intensity": null, "raman_active": true, "kinetic_energy": "Cu 54%, Se 42%"}, {"frequency_cm-1": 84, "symmetry": "Au", "relative_intensity": 5, "raman_active": false, "kinetic_energy": "Se 48%, Cu 37%"}, {"frequency_cm-1": 85, "symmetry": "Ag", "relative_intensity": null, "raman_active": true, "kinetic_energy": "Cu 66%, Se 33%"}, {"frequency_cm-1": 97, "symmetry": "Au", "relative_intensity": 6, "raman_active": false, "kinetic_energy": "Se 46%, Cu 45%"}, {"frequency_cm-1": 100, "symmetry": "Ag", "relative_intensity": null, "raman_active": true, "kinetic_energy": "Cu 49%, Se 47%"}, {"frequency_cm-1": 104, "symmetry": "Ag", "relative_intensity": null, "raman_active": true, "kinetic_energy": "Cu 57%, Se 37%"}, {"frequency_cm-1": 108, "symmetry": "Ag", "relative_intensity": null, "raman_active": true, "kinetic_energy": "Se 50%, Cu 44%"}, {"frequency_cm-1": 109, "symmetry": "Au", "relative_intensity": 5, "raman_active": false, "kinetic_energy": "Cu 46%, Se 38%, P 16%"}, {"frequency_cm-1": 112, "symmetry": "Au", "relative_intensity": 3, "raman_active": false, "kinetic_energy": "Se 52%, Cu 35%"}, {"frequency_cm-1": 116, "symmetry": "Au", "relative_intensity": 4, "raman_active": false, "kinetic_energy": "Se 53%, Cu 34%"}, {"frequency_cm-1": 117, "symmetry": "Au", "relative_intensity": 0, "raman_active": false, "kinetic_energy": "Se 48%, Cu 43%"}, {"frequency_cm-1": 126, "symmetry": "Ag", "relative_intensity": null, "raman_active": true, "kinetic_energy": "Se 72%, Cu 27%"}, {"frequency_cm-1": 126, "symmetry": "Au", "relative_intensity": 3, "raman_active": false, "kinetic_energy": "Se 52%, Cu 26%, P 23%"}, {"frequency_cm-1": 133, "symmetry": "Ag", "relative_intensity": null, "raman_active": true, "kinetic_energy": "Se 47%, Cu 41%"}, {"frequency_cm-1": 135, "symmetry": "Ag", "relative_intensity": null, "raman_active": true, "kinetic_energy": "Se 68%, Cu 17%, P 15%"}, {"frequency_cm-1": 140, "symmetry": "Au", "relative_intensity": 11, "raman_active": false, "kinetic_energy": "Se 57%, Cu 29%"}, {"frequency_cm-1": 143, "symmetry": "Ag", "relative_intensity": null, "raman_active": true, "kinetic_energy": "Se 63%, Cu 26%"}, {"frequency_cm-1": 147, "symmetry": "Au", "relative_intensity": 4, "raman_active": false, "kinetic_energy": "P 53%, Se 30%, Cu 18%"}, {"frequency_cm-1": 153, "symmetry": "Ag", "relative_intensity": null, "raman_active": true, "kinetic_energy": "Se 85%"}, {"frequency_cm-1": 158, "symmetry": "Au", "relative_intensity": 4, "raman_active": false, "kinetic_energy": "Se 69%, Cu 27%"}, {"frequency_cm-1": 167, "symmetry": "Ag", "relative_intensity": null, "raman_active": true, "kinetic_energy": "Se 78%, Cu 16%"}, {"frequency_cm-1": 169, "symmetry": "Au", "relative_intensity": 2, "raman_active": false, "kinetic_energy": "Se 68%, Cu 23%"}, {"frequency_cm-1": 174, "symmetry": "Ag", "relative_intensity": null, "raman_active": true, "kinetic_energy": "Se 53%, Cu 46%"}, {"frequency_cm-1": 178, "symmetry": "Ag", "relative_intensity": null, "raman_active": true, "kinetic_energy": "Se 89%"}, {"frequency_cm-1": 181, "symmetry": "Au", "relative_intensity": 3, "raman_active": false, "kinetic_energy": "Se 51%, Cu 41%"}, {"frequency_cm-1": 189, "symmetry": "Ag", "relative_intensity": null, "raman_active": true, "kinetic_energy": "Cu 56%, Se 41%"}, {"frequency_cm-1": 195, "symmetry": "Au", "relative_intensity": 20, "raman_active": false, "kinetic_energy": "Cu 53%, Se 43%"}, {"frequency_cm-1": 201, "symmetry": "Ag", "relative_intensity": null, "raman_active": true, "kinetic_energy": "Cu 54%, Se 44%"}, {"frequency_cm-1": 203, "symmetry": "Au", "relative_intensity": 9, "raman_active": false, "kinetic_energy": "Se 51%, Cu 43%"}, {"frequency_cm-1": 209, "symmetry": "Au", "relative_intensity": 26, "raman_active": false, "kinetic_energy": "Se 49%, Cu 45%"}, {"frequency_cm-1": 210, "symmetry": "Ag", "relative_intensity": null, "raman_active": true, "kinetic_energy": "Cu 53%, Se 46%"}, {"frequency_cm-1": 216, "symmetry": "Ag", "relative_intensity": null, "raman_active": true, "kinetic_energy": "Cu 51%, Se 46%"}, {"frequency_cm-1": 218, "symmetry": "Au", "relative_intensity": 6, "raman_active": false, "kinetic_energy": "Se 50%, Cu 48%"}, {"frequency_cm-1": 220, "symmetry": "Ag", "relative_intensity": null, "raman_active": true, "kinetic_energy": "Cu 52%, Se 47%"}, {"frequency_cm-1": 262, "symmetry": "Au", "relative_intensity": 16, "raman_active": false, "kinetic_energy": "P 59%, Cu 23%, Se 18%"}, {"frequency_cm-1": 277, "symmetry": "Ag", "relative_intensity": null, "raman_active": true, "kinetic_energy": "P 73%, Se 18%"}, {"frequency_cm-1": 280, "symmetry": "Au", "relative_intensity": 10, "raman_active": false, "kinetic_energy": "P 79%"}, {"frequency_cm-1": 285, "symmetry": "Au", "relative_intensity": 4, "raman_active": false, "kinetic_energy": "P 62%, Se 20%, Cu 18%"}, {"frequency_cm-1": 348, "symmetry": "Au", "relative_intensity": 59, "raman_active": false, "kinetic_energy": "P 81%", "motion": "stretches Cu–P"}, {"frequency_cm-1": 358, "symmetry": "Ag", "relative_intensity": null, "raman_active": true, "kinetic_energy": "P 85%"}, {"frequency_cm-1": 360, "symmetry": "Au", "relative_intensity": 100, "raman_active": false, "kinetic_energy": "P 81%, Se 15%"}, {"frequency_cm-1": 362, "symmetry": "Ag", "relative_intensity": null, "raman_active": true, "kinetic_energy": "P 85%"}, {"frequency_cm-1": 373, "symmetry": "Ag", "relative_intensity": null, "raman_active": true, "kinetic_energy": "P 85%"}, {"frequency_cm-1": 378, "symmetry": "Au", "relative_intensity": 26, "raman_active": false, "kinetic_energy": "P 78%, Se 19%"}, {"frequency_cm-1": 399, "symmetry": "Au", "relative_intensity": 28, "raman_active": false, "kinetic_energy": "P 80%, Se 15%"}, {"frequency_cm-1": 412, "symmetry": "Ag", "relative_intensity": null, "raman_active": true, "kinetic_energy": "P 90%"}, {"frequency_cm-1": 436, "symmetry": "Ag", "relative_intensity": null, "raman_active": true, "kinetic_energy": "P 98%", "motion": "stretches P–P"}, {"frequency_cm-1": 439, "symmetry": "Ag", "relative_intensity": null, "raman_active": true, "kinetic_energy": "P 96%", "motion": "stretches P–P and Cu–P"}, {"frequency_cm-1": 457, "symmetry": "Au", "relative_intensity": 2, "raman_active": false, "kinetic_energy": "P 99%", "motion": "stretches P–P"}, {"frequency_cm-1": 476, "symmetry": "Ag", "relative_intensity": null, "raman_active": true, "kinetic_energy": "P 99%", "motion": "stretches P–P"}, {"frequency_cm-1": 503, "symmetry": "Ag", "relative_intensity": null, "raman_active": true, "kinetic_energy": "P 99%", "motion": "stretches P–P"}]}, "structure": {"cell": {"a": 6.439, "b": 7.077, "c": 10.609, "alpha": 73.28, "beta": 75.19, "gamma": 77.37}, "sites": [["Cu", "2i", 0.1144, 0.0857, 0.0931], ["Cu", "2i", 0.1472, 0.5102, 0.2572], ["Cu", "2i", 0.295, 0.7882, 0.6907], ["Cu", "2i", 0.3739, 0.1213, 0.2552], ["P", "2i", 0.096, 0.0255, 0.5678], ["P", "2i", 0.1527, 0.3932, 0.9779], ["P", "2i", 0.3328, 0.5604, 0.0466], ["Se", "2i", 0.1943, 0.8424, 0.2917], ["Se", "2i", 0.2315, 0.4522, 0.7527], ["Se", "2i", 0.2904, 0.275, 0.4373], ["Se", "2i", 0.2925, 0.878, 0.9089]], "relaxed_in": "r²SCAN", "starting_structure": "a calculated one from the Materials Cloud three-dimensional crystals database, as copied in the data set Massive Atomic Diversity"}, "ground_state": {"method": "r²SCAN", "program": "dft", "energy_above_hull_meV_per_atom": 7, "magnetic_order": "none"}, "notes_on_the_results": {"notes": ["The Born charges, as means over directions and each element's atoms, are 0.62 for Cu, 0.82 for P and −1.24 for Se. A line's dipole needn't follow from the mean Born charges, since their principal values run from −0.19 to 1.37 for Cu, from −0.11 to 2.58 for P and from −1.93 to −0.57 for Se."]}, "run_times": {"this_property": ["r²SCAN DFPT Γ-point phonons, permittivity and Born charges with their ground state (22 atoms, 60 k-points, further k-points of its own for the field's response): 13 min on 16 vCPUs (Intel Xeon)."]}}